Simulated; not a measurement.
{"formula": "ZnGeF6", "space_group": "Fm-3m", "property": "refractive index and optical absorption", "method": {"name": "r²SCAN by independent particles, moved to HSE06's gap, without excitons, local fields, phonons or spin–orbit coupling", "program": "dft", "known_error": "In our tests on 54 crystals with direct gaps over 1.2 eV, it missed the refractive index measured below the gap by 3% on average, while Abbe numbers were about a quarter too high, and absorption near the edge was often only half the measured."}, "notes": ["The onsets rest on HSE06's gap, which is too narrow in such halides, and leave out excitons, which lower a real edge and so take back part of that error. In our tests on five, that gap lay from 1.5 eV under the measured edge of absorption to 0.3 above it.", "The remaining notes are on the crystal's structure and ground state.", "The gap of a halide in r²SCAN is typically 25 to 35% too narrow, by our tests."], "caution": "The crystal's structure or ground state is in some doubt; see the notes after the results.", "structure": {"cell": {"a": 7.608}, "sites": [["Zn", "4a", 0, 0, 0], ["Ge", "4b", 0.5, 0.5, 0.5], ["F", "24e", 0.2639, 0, 0]], "relaxed_in": "r²SCAN", "starting_structure": "a calculated one from the Open Quantum Materials Database"}, "values": {"refractive_index_at_long_wavelengths": 1.4, "electronic_permittivity": 1.97, "refractive_index_at_589_nm": 1.41, "abbe_number": 93, "onset_of_direct_absorption_at_1_per_μm_eV": 7.71, "onset_above_band_gap_eV": 0.77, "onset_of_direct_absorption_at_10_per_μm_eV": 8.32, "direct_absorption_at_589_nm_per_μm": 0, "efficiency_of_an_ideal_solar_cell_0.5_μm_thick_by_direct_absorption_percent": 0.0}, "ground_state": {"method": "r²SCAN", "program": "dft", "energy_above_hull_meV_per_atom": 28, "magnetic_order": "none"}, "notes_on_the_results": {"notes": ["Every transition is moved up by 1.76 eV, which makes the least direct gap 6.94 eV, as in HSE06. That is also its band gap.", "The transition across r²SCAN's least direct gap, at Γ, is forbidden or nearly so: its Kane energy 2|p|²/m is under 0.01 eV. The first transition at that point whose mean Kane energy is 1 eV or more lies 1.12 eV higher.", "Direct absorption that is under 1 per μm, but can still matter in a thick piece, begins at the least direct gap of 6.94 eV.", "Up to 14 eV, the mean ε₂, smoothed, has peaks of 1.2 at 10.1 eV and 0.99 at 11.9 eV.", "The remaining notes are on the crystal's structure and ground state.", "The crystal lies 28 meV per atom above another structure of this formula, one built by analogy with a form of ZnSnF₆, in space group R-3."]}, "run_times": {"this_property": ["HSE06 single point (8 atoms, 4×4×4 k-mesh): 6 s on 16 vCPUs (AMD EPYC).", "r²SCAN single point with independent-particle optics, 2 runs (8 atoms, 6×6×6 k-mesh): 5 s (1 k-point for the optics, 16 empty bands) and 24 s (25 empty bands) on 4 vCPUs (AMD EPYC).", "Together these used 3.5 vCPU-minutes."]}}